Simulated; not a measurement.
{"material": "amorphous SiO₂/largely crystalline HfO₂ with an oxide layer of 75% Po and 25% Lu", "family": "dipole layers between amorphous silica and largely crystalline hafnia", "design": {"dopant": "Lu", "codopant": "Po", "share": 75}, "added_cations_1e14_per_cm2": {"Lu": 1.81, "Po": 5.44}, "method": "Learned potentials made this structure. NEP89 quenched the two films, and PET-MAD relaxed them, and then, with every mass set to 25 u, melted the middle of the stack at 5000 K, held it at 3200 K for 4.5 ps, cooled it to 1400 K in 9 ps and then to 100 K, and relaxed it. r²SCAN at 500 eV (PAW, Γ point, dipole correction) then relaxed it for up to 12 steps, towards 0.12 eV/Å. Atoms tagged 0 stayed where the potentials put them, and those tagged 2 moved as one body. The undoped stacks' and crystalline oxides' values were calculated beforehand in the DFT code, with the same PAW files. A threshold shift is the vacuum step of a blank, which is the same stack with a layer of HfO₂, less this stack's.", "check_against_measurements": "This method missed its check: for six elements, differences between mean shifts were 0.32 V off, where 0.25 was allowed and predicting no change gives 0.44. That supports a large change's direction, and not its size. The other quantities are unchecked. No measured shift was compared for Lu. No measured shift was compared for Po.", "limits": "There is no silicon channel, gate metal or fixed charge, and the layer was put at the interface by hand. The potentials have no explicit long-range electrostatics. PET-MAD's energies favour large dipoles more than r²SCAN's do, so it probably exaggerates differences between layers. The slab's free faces can set its gap. The melt's height is fixed by an assumed volume for each oxide, which the added thickness mostly repeats.", "note": "This is one small glass. Its step scatters from glass to glass by 0.6 to 1.2 V, depending on the layer, so only the mean of many is a prediction. A state's shares are as the DFT code divides it among the atoms, and another division would give other shares.", "zero_of_the_shifts": "The blank only adds HfO₂ to HfO₂, which should shift nothing, yet its vacuum step lies 0.26 ± 0.05 V from that of the stack with no layer, for an unknown cause. So the zero of these shifts is unsure by about that much, and those from the blank were mostly more negative than the measured ones.", "threshold_shift_of_all_cells_V": {"mean": -0.796, "standard_error": 0.071, "cells": 125, "mean_from_the_stack_with_no_layer": -0.527}, "r2SCAN": {"vacuum_step_hafnia_less_silica_eV": -0.537, "slab_gap_eV": 2.99, "highest_filled_state_shares": {"O": 0.94, "Si": 0.0, "Hf": 0.06, "Po": 0.0, "Lu": 0.0}, "lowest_empty_state_shares": {"O": 0.49, "Si": 0.02, "Hf": 0.02, "Po": 0.47, "Lu": 0.0}, "threshold_shift_V": -0.608, "largest_force_left_eV_per_angstrom": 0.419, "dopants": {"Lu": {"effective_coordination_number": 5.72, "oxygen_bond_angstrom": 2.218, "share_of_its_oxygens_on_Si": 0.08, "share_of_its_oxygens_on_Hf": 0.92}, "Po": {"effective_coordination_number": 4.02, "oxygen_bond_angstrom": 2.12, "share_of_its_oxygens_on_Si": 0.42, "share_of_its_oxygens_on_Hf": 0.47}}, "Si_O_Si_bridges": 42, "oxygens_on_one_Si": 12, "O_O_bonds": 0}, "structure_from_the_learned_potentials": {"cell_angstrom": [10.5, 10.5, 29.0], "elements": "O O O O O O O O O Si O O Si Si O Si Si Si O O O O O O O Si O O O O O Si O O O O O O O O O O Si Si Si O Si O O O Si O O O Si Si O O Si Si Si O Si O Si Si O O Si O Si Si O Hf O O Hf Hf Hf O O Hf Hf O O O O Hf O O O O Hf Hf Hf Hf Hf O O O O Hf Hf O O O Hf O Hf O O O Hf Hf O O Hf O O Hf O Hf O O O Hf Hf O O O O O O Hf O O O O O O O O O O Po O O O Po O O Po O Lu O O O Po O O Lu O O Po O O Po", "tags": "01101110110101000101001000100111001000011100110111111101000100000100111121112212122111121122111111222112222212221121222222121221111122122212111111111111111111111111111", "positions_angstrom": [[2.528, 2.356, 7.574], [3.132, 2.133, 12.074], [6.029, 8.432, 10.298], [9.384, 2.866, 5.301], [4.835, 6.29, 11.641], [9.989, 6.371, 12.0], [10.104, 9.81, 13.668], [5.701, 1.542, 7.959], [2.699, 5.941, 13.145], [2.359, 8.298, 9.531], [9.777, 0.232, 5.571], [2.766, 4.562, 10.969], [1.121, 2.605, 8.348], [8.844, 0.3, 13.887], [4.651, 5.591, 5.032], [5.046, 5.304, 8.186], [5.757, 1.38, 6.347], [9.976, 9.476, 9.568], [10.267, 6.33, 7.387], [9.562, 0.296, 10.388], [6.161, 8.542, 7.689], [0.676, 4.146, 8.192], [5.35, 3.345, 18.214], [8.3, 8.687, 6.02], [2.06, 7.514, 8.172], [2.782, 2.344, 5.956], [5.057, 1.742, 10.43], [6.246, 7.569, 5.246], [6.214, 5.723, 7.154], [2.523, 7.278, 10.807], [1.108, 9.309, 9.745], [8.996, 6.62, 10.751], [2.756, 3.814, 5.268], [6.211, 10.37, 5.872], [5.203, 0.405, 12.744], [10.495, 1.789, 7.507], [9.468, 9.701, 8.025], [2.093, 6.323, 5.862], [4.251, 1.66, 5.733], [3.783, 9.041, 9.179], [1.426, 2.385, 9.938], [8.806, 0.592, 18.111], [6.706, 8.83, 6.192], [8.045, 3.649, 5.888], [4.753, 1.804, 12.016], [3.795, 9.116, 17.11], [3.29, 5.213, 5.85], [6.071, 8.271, 12.826], [0.725, 3.253, 12.275], [4.747, 6.657, 8.99], [3.214, 6.017, 11.591], [5.521, 4.014, 9.057], [5.541, 3.037, 12.683], [7.448, 6.511, 11.301], [1.117, 7.121, 6.901], [5.924, 9.688, 13.597], [1.428, 1.684, 5.307], [7.371, 4.934, 5.06], [9.78, 4.975, 8.153], [2.029, 3.114, 11.331], [6.162, 5.963, 5.549], [6.855, 2.518, 5.911], [9.676, 9.382, 6.455], [8.59, 4.231, 7.328], [10.389, 1.69, 5.875], [5.186, 8.232, 8.945], [3.717, 4.89, 7.38], [0.492, 8.458, 6.21], [3.221, 5.956, 14.701], [9.222, 5.433, 9.62], [5.958, 2.447, 9.294], [6.077, 7.362, 11.51], [3.495, 9.147, 23.968], [3.588, 4.018, 17.718], [9.215, 1.252, 15.135], [5.047, 0.516, 18.438], [1.746, 2.746, 23.538], [1.747, 7.995, 23.536], [1.75, 6.413, 19.826], [6.998, 6.706, 23.905], [6.901, 3.182, 15.291], [3.495, 5.331, 22.438], [5.246, 7.994, 23.537], [10.396, 3.84, 15.843], [7.044, 2.851, 20.217], [0.046, 6.997, 14.866], [0.459, 7.922, 19.401], [10.5, 0.082, 22.437], [4.859, 6.046, 14.864], [9.286, 8.091, 10.115], [10.494, 3.897, 23.962], [5.245, 9.462, 22.149], [1.723, 1.598, 19.807], [5.276, 2.072, 19.768], [8.021, 2.03, 16.489], [3.672, 9.524, 19.049], [8.678, 1.865, 19.809], [9.399, 5.948, 17.643], [10.497, 6.708, 23.904], [3.498, 1.457, 23.911], [1.747, 4.211, 22.146], [4.844, 7.586, 16.312], [10.381, 9.63, 18.598], [8.749, 9.466, 22.145], [1.748, 1.484, 21.956], [8.75, 6.736, 21.95], [8.746, 2.744, 23.531], [10.497, 9.149, 23.962], [6.967, 9.805, 18.31], [6.994, 3.895, 23.958], [5.243, 1.483, 21.95], [6.998, 1.456, 23.902], [5.116, 6.604, 19.738], [0.013, 4.115, 17.892], [5.246, 6.734, 21.953], [8.563, 8.57, 18.668], [5.245, 2.745, 23.532], [8.746, 4.214, 22.143], [8.752, 1.486, 21.949], [10.496, 5.33, 22.436], [1.749, 6.733, 21.953], [6.997, 0.079, 22.436], [2.664, 4.688, 15.548], [3.496, 3.898, 23.964], [3.238, 7.819, 19.87], [6.995, 5.331, 22.436], [3.496, 0.08, 22.442], [4.558, 6.097, 17.772], [3.487, 0.463, 20.439], [5.594, 8.528, 19.248], [3.752, 2.514, 16.165], [3.259, 2.839, 19.445], [1.749, 9.459, 22.144], [8.748, 7.998, 23.533], [7.12, 0.286, 20.152], [3.496, 6.706, 23.908], [10.497, 1.456, 23.908], [5.244, 4.212, 22.142], [8.668, 3.16, 18.016], [6.997, 9.147, 23.962], [3.56, 5.39, 20.341], [1.784, 5.19, 18.236], [6.928, 5.878, 20.192], [1.574, 2.733, 17.412], [9.151, 2.22, 11.065], [8.322, 5.742, 14.712], [7.441, 10.005, 14.097], [8.481, 3.954, 12.779], [6.655, 4.418, 13.767], [10.484, 5.445, 20.3], [2.838, 7.361, 15.419], [1.227, 9.08, 14.861], [0.108, 2.806, 19.591], [8.85, 6.728, 19.745], [10.396, 0.302, 20.297], [8.386, 1.203, 12.592], [1.806, 10.483, 18.543], [10.11, 5.114, 13.676], [7.51, 2.398, 9.798], [2.187, 0.385, 15.402], [4.503, 0.503, 16.267], [6.677, 0.6, 16.641], [4.983, 9.397, 14.864], [8.907, 7.26, 16.15], [6.667, 8.184, 16.788], [0.082, 9.05, 16.554], [1.779, 2.606, 15.374]]}, "structure_after_r2SCAN": {"cell_angstrom": [10.5, 10.5, 29.0], "elements": "O O O O O O O O O Si O O Si Si O Si Si Si O O O O O O O Si O O O O O Si O O O O O O O O O O Si Si Si O Si O O O Si O O O Si Si O O Si Si Si O Si O Si Si O O Si O Si Si O Hf O O Hf Hf Hf O O Hf Hf O O O O Hf O O O O Hf Hf Hf Hf Hf O O O O Hf Hf O O O Hf O Hf O O O Hf Hf O O Hf O O Hf O Hf O O O Hf Hf O O O O O O Hf O O O O O O O O O O Po O O O Po O O Po O Lu O O O Po O O Lu O O Po O O Po", "tags": "01101110110101000101001000100111001000011100110111111101000100000100111121112212122111121122111111222112222212221121222222121221111122122212111111111111111111111111111", "positions_angstrom": [[2.528, 2.356, 7.574], [3.048, 2.042, 11.995], [5.957, 8.451, 10.304], [9.384, 2.866, 5.301], [4.762, 6.239, 11.599], [9.879, 6.395, 12.0], [9.897, 9.86, 13.492], [5.701, 1.542, 7.959], [2.524, 5.882, 13.017], [2.336, 8.311, 9.518], [9.777, 0.232, 5.571], [2.712, 4.486, 10.905], [1.121, 2.605, 8.348], [8.659, 0.352, 13.77], [4.651, 5.591, 5.032], [5.046, 5.304, 8.186], [5.757, 1.38, 6.347], [9.949, 9.483, 9.577], [10.267, 6.33, 7.387], [9.554, 0.318, 10.383], [6.161, 8.542, 7.689], [0.676, 4.146, 8.192], [4.903, 3.72, 18.088], [8.3, 8.687, 6.02], [2.06, 7.514, 8.172], [2.782, 2.344, 5.956], [5.043, 1.785, 10.393], [6.246, 7.569, 5.246], [6.214, 5.723, 7.154], [2.491, 7.24, 10.744], [1.082, 9.303, 9.76], [8.944, 6.628, 10.728], [2.756, 3.814, 5.268], [6.211, 10.37, 5.872], [5.109, 0.333, 12.584], [10.495, 1.789, 7.507], [9.468, 9.701, 8.025], [2.093, 6.323, 5.862], [4.251, 1.66, 5.733], [3.753, 9.061, 9.151], [1.348, 2.338, 9.924], [8.439, 0.857, 17.908], [6.706, 8.83, 6.192], [8.045, 3.649, 5.888], [4.669, 1.778, 11.954], [3.403, 9.355, 16.829], [3.29, 5.213, 5.85], [5.98, 8.204, 12.818], [0.644, 3.166, 12.25], [4.738, 6.67, 8.969], [3.134, 5.954, 11.512], [5.518, 4.033, 9.06], [5.374, 2.959, 12.773], [7.366, 6.493, 11.219], [1.117, 7.121, 6.901], [5.794, 9.666, 13.506], [1.428, 1.684, 5.307], [7.371, 4.934, 5.06], [9.78, 4.975, 8.153], [1.95, 3.056, 11.319], [6.162, 5.963, 5.549], [6.855, 2.518, 5.911], [9.676, 9.382, 6.455], [8.59, 4.231, 7.328], [10.389, 1.69, 5.875], [5.157, 8.249, 8.928], [3.717, 4.89, 7.38], [0.492, 8.458, 6.21], [2.959, 5.975, 14.582], [9.211, 5.426, 9.612], [5.969, 2.469, 9.276], [5.998, 7.333, 11.47], [3.017, 9.423, 23.719], [3.173, 4.378, 17.571], [9.054, 1.34, 14.991], [4.639, 0.804, 18.179], [1.268, 3.022, 23.289], [1.268, 8.271, 23.287], [1.288, 6.695, 19.594], [6.52, 6.982, 23.656], [6.652, 3.422, 15.199], [3.017, 5.607, 22.189], [4.768, 8.27, 23.288], [9.788, 4.037, 15.778], [6.537, 3.033, 20.026], [-0.148, 7.133, 14.766], [-0.019, 8.194, 19.196], [10.021, 0.358, 22.188], [4.58, 6.06, 14.793], [9.228, 8.1, 10.082], [10.016, 4.173, 23.713], [4.767, 9.738, 21.9], [1.227, 1.87, 19.535], [4.739, 2.369, 19.545], [7.816, 2.237, 16.293], [3.232, 9.814, 18.776], [8.223, 2.136, 19.629], [8.829, 6.179, 17.476], [10.019, 6.984, 23.655], [3.019, 1.733, 23.662], [1.268, 4.487, 21.897], [4.464, 7.739, 16.107], [9.991, 9.892, 18.337], [8.27, 9.742, 21.896], [1.27, 1.76, 21.707], [8.271, 7.012, 21.701], [8.268, 3.02, 23.282], [10.019, 9.425, 23.713], [6.578, 10.14, 18.144], [6.515, 4.171, 23.708], [4.765, 1.759, 21.701], [6.519, 1.732, 23.652], [4.664, 6.896, 19.534], [-0.528, 4.389, 17.861], [4.768, 7.01, 21.704], [8.137, 8.814, 18.239], [4.766, 3.021, 23.282], [8.267, 4.49, 21.894], [8.274, 1.762, 21.7], [10.017, 5.606, 22.187], [1.27, 7.009, 21.704], [6.518, 0.355, 22.186], [2.284, 4.801, 15.461], [3.018, 4.174, 23.715], [2.796, 8.119, 19.618], [6.517, 5.607, 22.187], [3.018, 0.356, 22.193], [4.069, 6.354, 17.588], [3.036, 0.756, 20.166], [5.196, 8.753, 18.831], [3.163, 2.628, 16.276], [2.749, 3.138, 19.219], [1.271, 9.735, 21.895], [8.269, 8.274, 23.284], [6.724, 0.465, 19.927], [3.018, 6.982, 23.659], [10.018, 1.732, 23.659], [4.766, 4.488, 21.893], [8.174, 3.388, 17.891], [6.518, 9.423, 23.712], [3.093, 5.672, 20.07], [1.296, 5.392, 18.026], [6.46, 6.166, 19.96], [0.718, 2.67, 17.385], [9.137, 2.234, 11.049], [8.028, 5.998, 14.52], [7.289, 10.018, 14.046], [8.325, 3.997, 12.776], [6.476, 4.521, 13.59], [9.994, 5.718, 19.994], [2.574, 7.446, 15.169], [0.94, 9.107, 14.71], [-0.405, 3.115, 19.572], [8.373, 7.052, 19.507], [9.966, 0.558, 20.038], [8.199, 1.242, 12.478], [1.4, 10.695, 18.303], [9.886, 5.263, 13.796], [7.512, 2.448, 9.769], [1.89, 0.568, 15.155], [4.158, 0.712, 16.004], [6.367, 0.833, 16.402], [4.771, 9.471, 14.727], [8.452, 7.519, 15.995], [6.414, 7.947, 16.402], [-0.159, 9.294, 16.374], [1.278, 2.578, 15.426]]}, "run_times": ["melt and quench of 2 cells with the learned potential PET-MAD, 64 runs (167 atoms): 2,198 to 5,566 s each on 4 vCPUs (AMD EPYC, Intel Xeon).", "r²SCAN relaxation, 126 runs (167 atoms): 464 to 2,508 s each on 16 vCPUs (AMD EPYC, Intel Xeon).", "HSE06 single point, 4 runs (167 atoms): 649 to 1,400 s each on 16 vCPUs (AMD EPYC, Intel Xeon)."]}